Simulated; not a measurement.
{"formula": "RuRh4Al5", "space_group": "P4/mmm", "property": "Mössbauer parameters", "of": {"nucleus": "99Ru"}, "method": {"name": "r²SCAN", "program": "dft", "known_error": "In our tests its isomer shifts missed 11 measured ones by 0.06 mm/s on average, of a range of 1.9."}, "notes": ["The parameters are for atoms at rest. Velocities are for the γ ray of 89.4 keV. The coupling is eQVzz, for the excited level's tabulated quadrupole moment Q of +231 mb (Stone, IAEA, INDC(NDS)-0833, 2021).", "The isomer shift is against Ru metal, from the density at the nucleus by a straight line that is fitted to the measured shifts of 11 sites. Four of those are complex ions, which we calculated in salts of our own choice. We haven't compared this nucleus's calculated couplings with measured ones."], "values": {"sites": {"Ru": {"isomer_shift_mm_per_s": -0.41, "quadrupole_coupling_mm_per_s": 0.4, "Vzz_1e21_V_per_m2": 5.18, "asymmetry": 0, "Vzz_axis": "along c"}}}, "structure": {"cell": {"a": 2.981, "c": 14.854}, "sites": [["Ru", "1a", 0, 0, 0], ["Rh", "2g", 0, 0, 0.2012], ["Rh", "2g", 0, 0, 0.4003], ["Al", "1d", 0.5, 0.5, 0.5], ["Al", "2h", 0.5, 0.5, 0.0957], ["Al", "2h", 0.5, 0.5, 0.2981]], "relaxed_in": "r²SCAN", "starting_structure": "a calculated one from the Open Quantum Materials Database"}, "ground_state": {"method": "r²SCAN", "program": "dft", "energy_above_hull_meV_per_atom": 16, "magnetic_order": "none"}, "notes_on_the_results": {"notes": ["By Löwdin's projections, Ru's d orbitals hold 7.70 electrons, and dxy + dx²−y² − (dxz + dyz)/2 − dz² is −0.01, with z along the axis of Vzz. These counts move charge from anions to cations, so they compare only between sites with like neighbours, and to about 0.03 electron. A positive imbalance makes Vzz more positive, but uneven p orbitals, which aren't counted, often outweigh it."]}, "run_times": {"this_property": ["r²SCAN single point with electric field gradients (10 atoms, 2,888 k-points): 12 s on 16 vCPUs (AMD EPYC).", "r²SCAN single point with electric field gradients (10 atoms, 1,350 k-points): 21 s on 4 vCPUs (AMD EPYC).", "r²SCAN single point (10 atoms, 676 k-points): 18 s on 4 vCPUs (AMD EPYC).", "Together these used 5.8 vCPU-minutes."]}}